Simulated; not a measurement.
{"reaction": "WCp2H2 → WCp2 + H2", "what": "Reductive elimination of H–H from bis(cyclopentadienyl)dihydridotungsten, in the gas", "ligands": {"Cp": "cyclopentadienyl"}, "about": "Each species is calculated as one uncharged molecule in vacuum, in its lowest form found, whatever its form in a real solid, liquid or vapour. Molecules are chosen to fill series, and some have never been made.", "method": {"program": "The DFT code, in Gaussian basis sets, with all electrons and scalar relativity (X2C).", "structures": "Shapes, conformers and spins were searched with the learned potential OrbMol-v2. The lowest few of each spin were then relaxed in PBE0-D3(BJ), which also gave the harmonic vibrations. That used x2c-TZVPPall on C and H, and the energies' basis on other atoms.", "energies": "Single points on those structures, each with a search for lower electronic states, in x2c-TZVPPall (quadruple zeta from K on) with added diffuse functions, and with no counterpoise correction. Open shells are unrestricted, and so is a singlet where that lowers it. Each species has the spin that is lowest in ωB97M-V, which is the main method. ωB97M(2) is a double hybrid. Its second-order term can fail badly for a partly filled d shell, above all in the first row.", "CCSD(T)": "On restricted Hartree–Fock orbitals, in x2c-TZVPPall, plus MP2's change on going to x2c-QZVPPall with added diffuse functions. Hf to Hg instead have cc-pwCVTZ-PP and cc-pwCVQZ-PP, with core potentials. The valence is correlated, with any shells just under it, and the rest is frozen. It isn't extrapolated to a complete basis.", "thermal_terms": "An ideal gas at 1 bar, of rigid rotors with PBE0-D3(BJ)'s unscaled harmonic vibrations. The entropy of modes under about 100 cm⁻¹ is damped by Grimme's formula. Only one conformer counts, so entropies and free energies of floppy molecules are rough. All the methods share these terms, and the spin–orbit shift.", "charges_and_bond_orders": "Intrinsic charges and spin populations come from the DFT code's own form of intrinsic atomic orbitals, and bond orders are Wiberg–Mayer indices in similar orbitals.", "spin_orbit_coupling": "Its shift is that of self-consistent two-component PBE0, in a triple-zeta basis with spin–orbit core potentials on heavy atoms. A light degenerate radical has its first-order lowering instead, and a free F, Cl or Br atom has its hydride's shift plus that lowering (an atom's from the DFT code's built-in PBE atom)."}, "check_against_measurements": "This reaction counts as unchecked, as the check had too few cases like it. On 16 measured enthalpies of reductive elimination (of H2, CH4, SiH4 or a halogen, mostly from groups 13 and 14), ωB97M-V is off by a mean of 11 kJ/mol (3.7%), and passes the marks that were set beforehand.", "check_of_the_search": "Of 139 random reactions that were searched again, with 2.5 times the effort and other random starts, 0 of 263 species and 2 of 32 saddles came out over 4 kJ/mol lower. The largest fall in a barrier was 41 kJ/mol (13%). The reaction enthalpies moved by a mean of 0.1 kJ/mol (0.04%). That leaves out 1 whose repeat hadn't ended.", "doubts": ["Some of these results are doubtful; see the notes after them."], "products_less_reactants": {"enthalpy_at_298_K_kJ_per_mol": {"ωB97M-V": 169.8, "PBE0-D3(BJ)": 177.5, "r²SCAN-D4": 175.7, "ωB97M(2)": 196.7, "CCSD(T)": 183.1}, "agreement": "The 5 values agree on its sign. They span 27 kJ/mol, or 16% of ωB97M-V's.", "its_parts_kJ_per_mol": {"ωB97M-V electronic energy": 186.0, "spin–orbit shift": -1.9, "PBE0-D3(BJ) zero-point energy": -24.2, "heating to 298 K": 9.8}, "PBE0-D3(BJ)_entropy_at_298_K_J_per_mol_K": 136, "ωB97M-V_Gibbs_energy_at_1_bar_kJ_per_mol": {"298 K": 129, "500 K": 102, "700 K": 75}, "D3(BJ)_dispersion's_part_of_PBE0's_value_kJ_per_mol": 10.0}, "barrier": {"path": "One step, in the reactant's spin, in which a hydrogen moves from the centre to the ligand, which leaves. No other mechanism was searched, and one may be faster. No saddle in the product's spin was searched, nor the crossing to it, so the real rate may be higher or lower by powers of ten.", "no_result": "The learned potential OrbMol-v2 found a saddle point, but neither PBE0-D3(BJ) nor ωB97M-V gave one from it that joins these reactants and products. That doesn't show that there is none."}, "species": [{"species": "WCp2H2", "name": "bis(cyclopentadienyl)dihydridotungsten", "formula": "C10H12W", "spin": "singlet", "spins_tried": ["singlet", "triplet"], "starts_relaxed": {"by the learned potential": 38, "by DFT, until clearly higher": 2}, "in_PBE0-D3(BJ)": {"bonds_to_the_centre": [{"ligand": "Cp", "count": 2, "binds": "by 5 of its 5 possible donor atoms", "distances_Å": {"W–C": [2.216, 2.259, 2.26, 2.33, 2.33]}, "sum_of_those_bonds'_orders": 1.82, "ligand's_intrinsic_charge_e": -0.22}, {"ligand": "H", "count": 2, "distances_Å": {"W–H": 1.693}, "bond_order": 0.76, "relaxed_force_constant_N_per_m": 229, "ligand's_intrinsic_charge_e": -0.13}], "angles_degrees": {"Cp–W–Cp": [152], "Cp–W–H": [101], "H–W–H": [78]}, "centre's_charge_e": {"intrinsic": 0.7, "Bader": 1.53}, "dipole_moment_D": 1.36, "highest_filled_level_eV": -4.78, "orbital_gap_eV": 4.49, "zero_point_energy_kJ_per_mol": 487.9, "entropy_at_298_K_J_per_mol_K": 390, "strongest_harmonic_infrared_bands_[cm⁻¹,km/mol]": [[779, 34], [828, 71], [1015, 25], [1989, 41], [2004, 69]], "atoms_Å": "W 0.000 0.000 0.000; C -0.547 2.259 -0.166; C -1.721 1.460 -0.118; C -1.719 0.795 1.151; C -0.530 1.168 1.860; C 0.173 2.083 1.030; H -0.239 2.870 -0.998; H -2.497 1.430 -0.864; H -2.502 0.159 1.529; H -0.255 0.880 2.860; H 1.122 2.536 1.263; C 0.582 -1.743 -1.433; C -0.809 -1.774 -1.143; C -0.933 -1.992 0.268; C 0.380 -2.064 0.837; C 1.301 -1.918 -0.235; H 1.015 -1.574 -2.404; H -1.607 -1.724 -1.863; H -1.858 -2.127 0.804; H 0.632 -2.269 1.864; H 2.374 -1.905 -0.142; H 0.541 0.621 -1.479; H 1.623 0.355 0.325"}}, {"species": "WCp2", "name": "bis(cyclopentadienyl)tungsten", "formula": "C10H10W", "spin": "triplet", "⟨S²⟩_in_ωB97M-V": 2.01, "spins_tried": ["singlet", "triplet", "quintet"], "electronic_energies_of_other_low_spins_over_this_one_kJ_per_mol": {"broken-symmetry singlet (a mixture of spins, with ⟨S²⟩ = 0.99 in ωB97M-V)": {"ωB97M-V": 16.5, "PBE0-D3(BJ)": 16.5, "r²SCAN-D4": 16.1, "ωB97M(2)": 15.5}}, "starts_relaxed": {"by the learned potential": 74, "by DFT, until clearly higher": 4}, "in_PBE0-D3(BJ)": {"bonds_to_the_centre": [{"ligand": "Cp", "count": 2, "binds": "by 5 of its 5 possible donor atoms", "distances_Å": {"W–C": [2.213, 2.246, 2.265, 2.321, 2.333]}, "sum_of_those_bonds'_orders": 1.79, "ligand's_intrinsic_charge_e": -0.4}], "angles_degrees": {"Cp–W–Cp": [176]}, "centre's_charge_e": {"intrinsic": 0.81, "Bader": 1.27}, "centre's_intrinsic_spin_population": 1.94, "dipole_moment_D": 0.29, "highest_filled_level_eV": -4.39, "orbital_gap_eV": 2.85, "zero_point_energy_kJ_per_mol": 437.4, "entropy_at_298_K_J_per_mol_K": 396, "strongest_harmonic_infrared_bands_[cm⁻¹,km/mol]": [[171, 30], [808, 60], [994, 42], [1016, 26], [1125, 47]], "atoms_Å": "W 0.000 0.000 0.000; C -1.087 -1.846 0.893; C 0.269 -1.792 1.327; C 1.105 -1.910 0.162; C 0.239 -2.029 -0.977; C -1.103 -1.992 -0.511; H -1.957 -1.767 1.526; H 0.604 -1.738 2.350; H 2.180 -1.992 0.156; H 0.548 -2.167 -2.001; H -1.986 -2.031 -1.130; C -0.714 2.045 -0.868; C -0.701 2.147 0.540; C 0.628 1.912 0.998; C 1.450 1.664 -0.157; C 0.601 1.744 -1.313; H -1.585 2.143 -1.497; H -1.558 2.345 1.164; H 0.966 1.975 2.020; H 2.520 1.538 -0.161; H 0.912 1.640 -2.340"}}, {"species": "H2", "name": "hydrogen", "formula": "H2", "smiles": "[H][H]", "spin": "singlet"}], "notes_on_the_results": {"doubts": ["WCp2 has a degenerate ground state, whose spin–orbit lowering (about 16 kJ/mol to first order) is treated only roughly, and may be missed in part or wholly. Every method shares that error."]}, "run_times": ["search over shapes, conformers and spins, with the learned potential OrbMol-v2, 3 runs (2 to 23 atoms): 10 to 393 s each on 4 vCPUs (AMD EPYC).", "PBE0-D3(BJ) relaxations and vibrations, in the DFT code, 2 runs (21 to 23 atoms): 264 to 1,709 s each on 16 vCPUs (AMD EPYC).", "single points in four functionals, with PBE0's charges and bond orders, in the DFT code, 3 runs (21 to 23 atoms): 144 to 422 s each on 16 vCPUs (AMD EPYC).", "PBE0-D3(BJ) relaxations and vibrations, in the DFT code (2 atoms): 3 s on 4 vCPUs (AMD EPYC).", "single points in four functionals, with PBE0's charges and bond orders, in the DFT code (2 atoms): 10 s on 4 vCPUs (AMD EPYC).", "PBE0 single points without and with spin–orbit coupling, in the DFT code, 2 runs (21 to 23 atoms): 25 to 122 s each on 8 vCPUs (AMD EPYC).", "CCSD(T) in a triple-zeta basis, and MP2 in a quadruple-zeta one, in the DFT code, 2 runs (21 to 23 atoms): 39 to 202 s each on one H200.", "PBE0 single points without and with spin–orbit coupling, in the DFT code (2 atoms): 3 s on 4 vCPUs (AMD EPYC).", "CCSD(T) in a triple-zeta basis, and MP2 in a quadruple-zeta one, in the DFT code (2 atoms): 3 s on 4 vCPUs (AMD EPYC).", "search for the saddle point, with the learned potential OrbMol-v2 (23 atoms): 610 s on 4 vCPUs (AMD EPYC).", "PBE0-D3(BJ) saddle search and vibrations, in the DFT code (23 atoms): 2,262 s on 16 vCPUs (AMD EPYC).", "ωB97M-V saddle search, relaxations and vibrations, in the DFT code (23 atoms): 1,779 s on 16 vCPUs (AMD EPYC)."]}